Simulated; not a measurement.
{"formula": "La2P3N7", "space_group": "C2/c", "property": "refractive index and optical absorption", "method": {"name": "r²SCAN by independent particles, moved to HSE06's gap, without excitons, local fields, phonons or spin–orbit coupling", "program": "dft", "known_error": "In our tests on 54 crystals with direct gaps over 1.2 eV, it missed the refractive index measured below the gap by 3% on average, while Abbe numbers were about a quarter too high, and absorption near the edge was often only half the measured."}, "notes": ["r²SCAN misplaces the f levels of La, so the transitions from or to them are unreliable.", "The onsets share the error of HSE06's gap. In our tests on 150 semiconductors to which it gave 1 to 4 eV, HSE06 missed the measured gap by 0.3 eV on average, and was up to about 1 eV too narrow in ionic ones.", "Coordinates of k are in the reciprocal axes of the conventional cell.", "The remaining notes are on the crystal's structure and ground state.", "The gap in r²SCAN is typically 20 to 30% too narrow, by our tests."], "structure": {"cell": {"a": 7.851, "b": 10.39, "c": 7.82, "beta": 111.1}, "sites": [["La", "8f", 0.2264, 0.042, 0.4787], ["P", "4e", 0, 0.7436, 0.25], ["P", "8f", 0.1145, 0.273, 0.1338], ["N", "4e", 0, 0.3445, 0.25], ["N", "8f", 0.0293, 0.3472, 0.9303], ["N", "8f", 0.107, 0.1212, 0.1336], ["N", "8f", 0.177, 0.163, 0.7713]], "relaxed_in": "r²SCAN", "starting_structure": "a guess, made by putting other elements into another crystal's structure, and relaxing or resizing it with learned potentials"}, "values": {"refractive_index_at_long_wavelengths": 2.22, "electronic_permittivity": 4.92, "refractive_index_at_589_nm": 2.27, "refractive_index_at_589_nm_by_polarisation": {"at 36° from a": 2.23, "at 15° from c": 2.25, "along b": 2.33}, "birefringence_at_long_wavelengths": 0.09, "birefringence_at_589_nm": 0.101, "abbe_number": 31, "onset_of_direct_absorption_at_1_per_μm_eV": 4.26, "onset_above_band_gap_eV": 0.29, "onset_of_direct_absorption_at_10_per_μm_eV": 4.79, "direct_absorption_at_589_nm_per_μm": 0, "efficiency_of_an_ideal_solar_cell_0.5_μm_thick_by_direct_absorption_percent": 0.0}, "ground_state": {"method": "r²SCAN", "program": "dft", "energy_above_hull_meV_per_atom": 0, "magnetic_order": "none"}, "notes_on_the_results": {"notes": ["Every transition is moved up by 0.85 eV, which makes the least direct gap 4.20 eV, as in HSE06. The band gap in HSE06 is 3.96 eV, and without phonons nothing is absorbed between the two.", "The transition across r²SCAN's least direct gap, at a point near k = (0.1, 0.06, −0.31), is forbidden or nearly so: its Kane energy 2|p|²/m is under 0.01 eV. The first transition at that point whose mean Kane energy is 1 eV or more lies 2.09 eV higher.", "Some polarisation reaches 1 per μm at 4.24 eV, and at 4.33 eV all of them do, a spread of 0.09 eV. The first polarisation lies along c and the last along b, 90° apart.", "Up to 11 eV, the mean ε₂, smoothed, has a peak of 7.8 at 9.3 eV."]}, "run_times": {"this_property": ["HSE06 single point with band energies (24 atoms, 3×3×3 k-mesh, bands at 12 k-points): 34 s on 16 vCPUs (AMD EPYC).", "r²SCAN single point with independent-particle optics, 2 runs (24 atoms, 63 k-points): 35 s (1 k-point for the optics, 85 empty bands) and 7.3 min (115 empty bands) on 4 vCPUs (AMD EPYC).", "Together these used 40 vCPU-minutes."]}}